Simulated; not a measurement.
{"material": "amorphous SiO₂/largely crystalline HfO₂ with an oxide layer of 50% Al and 50% Ti, at 3.6×10¹⁴ cations/cm²", "family": "thinner and thicker dipole layers between amorphous silica and largely crystalline hafnia", "design": {"dopant": "Al", "codopant": "Ti", "share": 50, "cations": 4}, "added_cations_1e14_per_cm2": {"Al": 1.81, "Ti": 1.81}, "method": "Learned potentials made this structure. NEP89 quenched the two films, and PET-MAD relaxed them, and then, with every mass set to 25 u, melted the middle of the stack at 5000 K, held it at 3200 K for 4.5 ps, cooled it to 1400 K in 9 ps and then to 100 K, and relaxed it. r²SCAN at 500 eV (PAW, Γ point, dipole correction) then relaxed it for up to 12 steps, towards 0.12 eV/Å. Atoms tagged 0 stayed where the potentials put them, and those tagged 2 moved as one body. The undoped stacks' and crystalline oxides' values were calculated beforehand in the DFT code, with the same PAW files. A threshold shift is the vacuum step of a blank, which is the same stack with a layer of HfO₂, less this stack's. The blank's layer has as many cations as this one. What HSE06 adds to the blank is taken from a blank with eight. No cell was tested for whether bonds still join the silica to the hafnia.", "check_against_measurements": "At this dose the method failed its check. With La, Al and Y, mean shifts from the blank were 0.165 V off, where predicting no shift gives 0.166, though the three came out in the measured order. From the stack with no layer, which wasn't the check's zero, they were 0.05 V off. The measured values were interpolated or scaled from other doses, and the other elements and quantities are unchecked at this one. Measured with Al alone, in other stacks: +40 mV for each 10¹⁴/cm² (Suarez-Segovia et al., IEEE Electron Device Letters), and +0.12 V for 0.56 nm of its oxide (Zheng et al., IEEE Transactions on Electron Devices, 2022). Measured with Ti alone, in other stacks: about +0.25 V for 1 nm of its oxide (Maeng et al., Applied Physics Letters 96, 082905, 2010).", "limits": "There is no silicon channel, gate metal or fixed charge, and the layer was put at the interface by hand. The potentials have no explicit long-range electrostatics. PET-MAD's energies favour large dipoles more than r²SCAN's do, so it probably exaggerates differences between layers. The slab's free faces can set its gap. The melt's height is fixed by an assumed volume for each oxide, which the added thickness mostly repeats.", "note": "This is one small glass. Its step scatters from glass to glass by 0.6 to 1.2 V, depending on the layer, so only the mean of many is a prediction. A state's shares are as the DFT code divides it among the atoms, and another division would give other shares.", "zero_of_the_shifts": "The blank only adds HfO₂ to HfO₂, which should shift nothing, yet its vacuum step lies 0.21 ± 0.05 V from that of the stack with no layer, for an unknown cause. So the zero of these shifts is unsure by about that much, and those from the blank were mostly more negative than the measured ones.", "threshold_shift_of_all_cells_V": {"mean": 0.027, "standard_error": 0.071, "cells": 127, "mean_from_the_stack_with_no_layer": 0.244}, "r2SCAN": {"vacuum_step_hafnia_less_silica_eV": -0.779, "slab_gap_eV": 3.273, "highest_filled_state_shares": {"Si": 0.0, "O": 0.94, "Hf": 0.05, "Ti": 0.01, "Al": 0.01}, "lowest_empty_state_shares": {"Si": 0.0, "O": 0.2, "Hf": 0.05, "Ti": 0.74, "Al": 0.0}, "threshold_shift_V": -1.028, "largest_force_left_eV_per_angstrom": 0.054, "dopants": {"Al": {"effective_coordination_number": 4.56, "oxygen_bond_angstrom": 1.814, "share_of_its_oxygens_on_Si": 0.3, "share_of_its_oxygens_on_Hf": 1.0}, "Ti": {"effective_coordination_number": 4.09, "oxygen_bond_angstrom": 1.844, "share_of_its_oxygens_on_Si": 0.33, "share_of_its_oxygens_on_Hf": 0.78}}, "Si_O_Si_bridges": 41, "oxygens_on_one_Si": 14, "O_O_bonds": 0}, "structure_from_the_learned_potentials": {"cell_angstrom": [10.5, 10.5, 27.0], "elements": "Si O O Si O O Si O O O O O O O O O O O Si Si O Si O O O O Si Si O O Si O O Si Si O Si O Si Si O O O O Si Si O O O O O O O Si Si O O O Si Si Si O O Si O O O Si O O O Si O Hf Hf O Hf O O O Hf O O Hf O O O O O O Hf Hf Hf O O O O Hf O Hf Hf O O Hf Hf O O Hf O Hf Hf O Hf O Hf O Hf O O O O O Hf O O Hf O O O Hf O O O O O O O O O O O Hf O Hf Ti O Al O O Ti O O O Al O", "tags": "11011001011100100110111101100100010001010000011110010010001101101000101011122212211221222112121122221112122112222112111122112212112121122122111211111111111", "positions_angstrom": [[3.848, 10.368, 11.326], [3.784, 6.417, 9.67], [6.627, 9.704, 5.151], [9.423, 0.538, 10.548], [6.874, 7.511, 13.286], [6.718, 4.893, 7.344], [4.509, 2.993, 8.058], [5.876, 2.969, 8.967], [7.6, 8.615, 7.442], [5.074, 9.763, 16.049], [5.944, 5.832, 11.423], [6.606, 0.285, 13.802], [5.556, 5.339, 5.007], [1.045, 4.351, 5.668], [4.024, 9.979, 9.736], [8.348, 3.036, 8.008], [1.243, 9.675, 5.282], [7.691, 4.887, 9.697], [9.007, 5.785, 9.993], [0.204, 8.68, 6.058], [3.64, 6.6, 12.193], [7.999, 0.86, 13.26], [3.579, 1.474, 11.497], [0.235, 0.115, 11.378], [4.457, 6.346, 7.127], [8.232, 0.58, 11.656], [4.344, 5.712, 11.07], [7.862, 9.688, 6.227], [9.864, 2.401, 5.971], [10.229, 4.704, 9.856], [4.021, 10.445, 8.167], [7.293, 3.114, 5.559], [2.915, 6.08, 5.034], [0.371, 3.208, 9.557], [3.371, 5.82, 8.19], [4.822, 3.277, 6.478], [7.117, 3.914, 8.588], [2.448, 9.659, 12.005], [1.555, 5.878, 5.924], [7.232, 6.177, 12.347], [3.652, 4.265, 8.607], [3.831, 10.454, 5.047], [1.917, 5.953, 7.505], [3.85, 1.557, 8.257], [6.113, 4.17, 6.006], [2.893, 2.982, 11.575], [9.242, 7.112, 9.045], [8.57, 6.396, 11.441], [4.93, 9.624, 12.228], [1.891, 1.73, 5.9], [5.171, 9.845, 7.186], [1.644, 3.015, 10.54], [8.015, 0.734, 6.716], [0.844, 2.901, 6.404], [0.339, 6.006, 14.052], [9.223, 9.119, 5.549], [2.683, 10.059, 7.332], [0.941, 3.118, 8.018], [1.078, 10.364, 12.702], [9.165, 8.613, 8.408], [2.395, 0.167, 5.845], [10.291, 9.39, 16.187], [7.561, 6.917, 17.485], [8.362, 2.306, 6.537], [0.617, 9.029, 13.511], [4.749, 7.971, 5.128], [0.517, 7.113, 5.666], [4.431, 6.442, 5.513], [9.064, 9.854, 9.467], [0.293, 8.938, 7.665], [9.824, 1.976, 9.893], [5.069, 9.499, 5.586], [6.686, 4.851, 15.836], [6.458, 2.274, 17.862], [8.382, 3.689, 15.032], [3.718, 9.122, 20.173], [4.836, 7.374, 20.462], [6.201, 0.371, 21.934], [5.056, 3.77, 18.31], [3.717, 5.627, 20.174], [4.833, 0.373, 20.459], [10.212, 3.85, 18.329], [8.256, 2.426, 13.513], [7.499, 9.116, 21.563], [3.718, 2.125, 20.172], [10.226, 7.371, 18.309], [8.969, 5.62, 20.174], [6.245, 2.117, 19.976], [8.643, 0.367, 21.985], [7.749, 8.747, 15.559], [7.584, 6.632, 15.227], [2.251, 9.121, 21.567], [5.936, 5.535, 17.675], [3.394, 3.874, 21.986], [3.659, 8.334, 14.345], [5.643, 7.354, 15.722], [8.643, 3.865, 21.984], [4.833, 3.875, 20.46], [8.648, 7.368, 21.991], [7.496, 2.116, 21.56], [3.533, 7.152, 16.018], [1.75, 6.565, 14.834], [0.015, 4.391, 14.207], [2.248, 2.123, 21.562], [2.278, 7.666, 13.006], [0.952, 3.873, 21.936], [8.97, 9.116, 20.173], [0.872, 9.076, 17.853], [7.694, 5.196, 13.582], [10.087, 7.368, 20.465], [10.083, 3.868, 20.461], [0.999, 9.112, 19.983], [7.498, 5.617, 21.563], [10.226, 2.232, 15.921], [6.45, 8.809, 17.376], [3.4, 7.375, 21.993], [9.041, 0.573, 16.446], [7.469, 0.117, 17.649], [4.71, 2.181, 16.503], [9.098, 0.062, 14.232], [6.247, 9.114, 19.979], [6.206, 7.368, 21.936], [5.666, 9.053, 14.044], [2.24, 3.008, 15.858], [6.202, 3.871, 21.934], [2.248, 5.623, 21.566], [2.49, 8.202, 17.246], [0.995, 2.117, 19.978], [7.536, 4.175, 18.167], [9.171, 5.531, 17.968], [6.246, 5.618, 19.978], [0.807, 6.383, 12.556], [0.996, 5.617, 19.98], [2.48, 3.445, 18.274], [7.677, 2.203, 16.236], [3.394, 0.374, 21.984], [8.968, 2.116, 20.17], [5.024, 0.45, 18.362], [0.957, 7.368, 21.941], [0.952, 0.373, 21.935], [10.233, 0.495, 18.198], [1.02, 2.34, 17.769], [5.087, 7.413, 18.227], [10.084, 0.367, 20.461], [1.227, 2.822, 14.418], [3.98, 4.134, 11.218], [9.655, 8.878, 14.623], [4.018, 5.3, 16.58], [9.597, 7.096, 14.422], [4.001, 0.532, 16.918], [1.279, 1.079, 13.708], [2.358, 3.323, 13.069], [9.163, 5.336, 16.042], [3.627, 3.628, 17.007], [2.226, 0.474, 17.391]]}, "structure_after_r2SCAN": {"cell_angstrom": [10.5, 10.5, 27.0], "elements": "Si O O Si O O Si O O O O O O O O O O O Si Si O Si O O O O Si Si O O Si O O Si Si O Si O Si Si O O O O Si Si O O O O O O O Si Si O O O Si Si Si O O Si O O O Si O O O Si O Hf Hf O Hf O O O Hf O O Hf O O O O O O Hf Hf Hf O O O O Hf O Hf Hf O O Hf Hf O O Hf O Hf Hf O Hf O Hf O Hf O O O O O Hf O O Hf O O O Hf O O O O O O O O O O O Hf O Hf Ti O Al O O Ti O O O Al O", "tags": "11011001011100100110111101100100010001010000011110010010001101101000101011122212211221222112121122221112122112222112111122112212112121122122111211111111111", "positions_angstrom": [[3.846, 10.468, 11.271], [3.736, 6.47, 9.641], [6.627, 9.704, 5.151], [9.377, 0.58, 10.447], [6.895, 7.666, 13.12], [6.718, 4.893, 7.344], [4.509, 2.993, 8.058], [5.876, 2.973, 8.963], [7.6, 8.615, 7.442], [5.064, 9.878, 15.901], [5.952, 5.982, 11.269], [6.562, 0.439, 13.688], [5.556, 5.339, 5.007], [1.045, 4.351, 5.668], [4.018, 9.985, 9.715], [8.348, 3.036, 8.008], [1.243, 9.675, 5.282], [7.721, 4.876, 9.691], [9.025, 5.814, 9.931], [0.204, 8.68, 6.058], [3.667, 6.682, 12.171], [7.945, 0.99, 13.099], [3.634, 1.58, 11.423], [0.173, 0.086, 11.25], [4.457, 6.346, 7.127], [8.151, 0.662, 11.502], [4.346, 5.807, 11.032], [7.862, 9.688, 6.227], [9.864, 2.401, 5.971], [10.256, 4.746, 9.819], [4.021, 10.445, 8.167], [7.293, 3.114, 5.559], [2.915, 6.08, 5.034], [0.382, 3.245, 9.548], [3.371, 5.82, 8.19], [4.822, 3.277, 6.478], [7.117, 3.914, 8.588], [2.438, 9.795, 11.917], [1.555, 5.878, 5.924], [7.227, 6.328, 12.2], [3.652, 4.265, 8.607], [3.831, 10.454, 5.047], [1.917, 5.953, 7.505], [3.85, 1.557, 8.257], [6.113, 4.17, 6.006], [2.935, 3.077, 11.52], [9.256, 7.105, 8.943], [8.585, 6.52, 11.326], [4.929, 9.709, 12.142], [1.891, 1.73, 5.9], [5.171, 9.845, 7.186], [1.663, 3.064, 10.514], [8.015, 0.734, 6.716], [0.844, 2.901, 6.404], [0.333, 6.147, 13.901], [9.223, 9.119, 5.549], [2.683, 10.059, 7.332], [0.941, 3.118, 8.018], [1.036, 10.462, 12.574], [9.16, 8.622, 8.371], [2.395, 0.167, 5.845], [10.254, 9.53, 15.99], [7.524, 7.045, 17.313], [8.362, 2.306, 6.537], [0.618, 9.145, 13.417], [4.749, 7.971, 5.128], [0.517, 7.113, 5.666], [4.431, 6.442, 5.513], [9.02, 9.895, 9.374], [0.293, 8.938, 7.665], [9.827, 2.028, 9.86], [5.069, 9.499, 5.586], [6.657, 4.979, 15.649], [6.43, 2.398, 17.647], [8.337, 3.818, 14.837], [3.679, 9.247, 19.949], [4.796, 7.499, 20.238], [6.161, 0.496, 21.71], [5.022, 3.889, 18.089], [3.677, 5.752, 19.949], [4.794, 0.498, 20.235], [10.183, 3.978, 18.104], [8.234, 2.555, 13.315], [7.46, 9.241, 21.338], [3.679, 2.25, 19.947], [10.18, 7.504, 18.088], [8.929, 5.745, 19.949], [6.205, 2.242, 19.751], [8.604, 0.492, 21.76], [7.739, 8.889, 15.386], [7.574, 6.763, 15.058], [2.211, 9.246, 21.342], [5.91, 5.649, 17.469], [3.355, 4.0, 21.761], [3.64, 8.476, 14.249], [5.65, 7.484, 15.529], [8.604, 3.99, 21.759], [4.794, 4.0, 20.235], [8.608, 7.494, 21.766], [7.456, 2.241, 21.336], [3.561, 7.31, 15.924], [1.72, 6.698, 14.708], [-0.005, 4.53, 14.022], [2.208, 2.248, 21.337], [2.286, 7.796, 12.905], [0.912, 3.998, 21.711], [8.93, 9.241, 19.949], [0.818, 9.207, 17.65], [7.65, 5.323, 13.418], [10.048, 7.493, 20.241], [10.044, 3.993, 20.236], [0.959, 9.237, 19.758], [7.459, 5.742, 21.338], [10.202, 2.352, 15.718], [6.43, 8.953, 17.231], [3.36, 7.5, 21.768], [9.012, 0.703, 16.25], [7.444, 0.264, 17.468], [4.679, 2.298, 16.294], [9.066, 0.185, 14.028], [6.207, 9.24, 19.754], [6.167, 7.494, 21.712], [5.668, 9.172, 13.939], [2.204, 3.125, 15.69], [6.162, 3.996, 21.71], [2.208, 5.748, 21.341], [2.448, 8.367, 17.084], [0.955, 2.242, 19.753], [7.506, 4.29, 17.956], [9.15, 5.659, 17.765], [6.206, 5.743, 19.753], [0.819, 6.529, 12.411], [0.956, 5.742, 19.756], [2.46, 3.584, 18.076], [7.646, 2.328, 16.028], [3.354, 0.499, 21.76], [8.928, 2.241, 19.946], [4.992, 0.568, 18.152], [0.917, 7.493, 21.716], [0.913, 0.498, 21.711], [10.194, 0.63, 17.992], [1.002, 2.482, 17.557], [5.004, 7.546, 17.974], [10.044, 0.492, 20.236], [1.176, 2.963, 14.256], [4.029, 4.22, 11.171], [9.609, 9.004, 14.447], [4.003, 5.42, 16.369], [9.571, 7.224, 14.242], [3.955, 0.66, 16.721], [1.197, 1.241, 13.49], [2.404, 3.456, 12.999], [9.13, 5.459, 15.843], [3.599, 3.753, 16.8], [2.189, 0.616, 17.192]]}, "run_times": ["melt and quench of 2 cells with the learned potential PET-MAD, 64 runs (155 atoms): 1,878 to 4,129 s each on 4 vCPUs (AMD EPYC, Intel Xeon).", "r²SCAN relaxation, 128 runs (155 atoms): 105 to 705 s each on 16 vCPUs (AMD EPYC, Intel Xeon).", "HSE06 single point, 4 runs (155 atoms): 358 to 824 s each on 16 vCPUs (AMD EPYC, Intel Xeon)."]}